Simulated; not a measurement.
{"series": "Capture at the (+1/0) level of a vacancy on an anion's site, in several hosts", "what_changes": "the host", "about": "These values are gathered from the members' own records, and the series may have further members that aren't given here. A pair of members is compared in the methods that have both. The methods disagree on it if two put it in opposite orders, each by more than any stated margin, and it's otherwise too close to tell if one is within that margin. Signs are counted likewise. A percentage is null where the mean size is within the margin. Agreement between methods doesn't show that they're right.", "quantities": [{"quantity": "the level above the valence band, in eV", "methods_and_checks": ["DFT, in supercells of 120 to 224 sites, with the screened hybrid HSE06, r²SCAN with 1/ε∞ of exact exchange (DD-r²SCAN), the middle-range hybrid HISS and plain r²SCAN. Each has its own band edges and its own curves, along the line between the two charges' minima. A small v is a vacancy. HSE06's levels passed their lab check, missing 55 measured ones, mostly in Si, Ge and GaN, by 0.13 eV on average (10% of the gap), while HISS's and r²SCAN's failed it. HSE06's differences within a host missed by 0.14 eV, nearly their own mean size, its only three in oxides were about 0.4 eV too shallow, and no gate oxide or silicon nitride was checked."], "members": [{"member": "v_O in litharge-type SnO", "note": "+1 is never the stable charge.", "HISS": 0.29, "r²SCAN": 0.01}, {"member": "v_Sb in zinc-blende GaSb", "note": "0 is never the stable charge. Its own record has further notes.", "DD-r²SCAN": 0.39}, {"member": "v_As in zinc-blende GaAs", "note": "0 is never the stable charge.", "HSE06": 0.91, "DD-r²SCAN": 0.87, "r²SCAN": 0.64}, {"member": "v_P in zinc-blende InP", "note": "0 is never the stable charge.", "HSE06": 1.22, "HISS": 1.47}, {"member": "v_Te in zinc-blende CdTe", "note": "+1 is never the stable charge. Its own record has further notes.", "HSE06": 0.62, "DD-r²SCAN": 0.72}, {"member": "v_As in zinc-blende BAs", "note": "Its own record has further notes. The search for starts, in HSE06 or r²SCAN, met a state well under its own lowest v_As(+1), at this charge or another, in which the host had rearranged further or another defect had formed. That state wasn't taken as a start. The search for starts, in HSE06 or r²SCAN, met a state well under its own lowest v_As(0), at this charge or another, in which the host had rearranged further or another defect had formed. That state wasn't taken as a start."}, {"member": "v_As in zinc-blende AlAs", "note": "0 is never the stable charge. Its own record has further notes.", "HISS": 1.69, "r²SCAN": 1.14}, {"member": "v_Te in zinc-blende ZnTe", "note": "+1 is never the stable charge. Its own record has further notes.", "DD-r²SCAN": 0.7, "r²SCAN": 0.29}, {"member": "v_P in zinc-blende GaP", "note": "0 is never the stable charge."}, {"member": "v_Se in zinc-blende ZnSe", "note": "+1 is never the stable charge. Its own record has further notes.", "DD-r²SCAN": 1.2, "HISS": 1.38, "r²SCAN": 0.59}, {"member": "v_O in wurtzite ZnO", "note": "+1 is never the stable charge.", "HSE06": 1.38, "DD-r²SCAN": 1.93, "HISS": 2.05, "r²SCAN": 0.41}, {"member": "v_O in rutile SnO₂", "HSE06": 2.48, "DD-r²SCAN": 3.13, "HISS": 3.26, "r²SCAN": 1.53}, {"member": "v_O in crystalline InGaZnO₄, with Ga and Zn ordered in rows", "note": "It lies on site 4 of O's 4 kinds (3 In and 1 Zn at a mean 2.12 Å in the crystal). +1 is never the stable charge. Its own record has further notes.", "HSE06": 2.43, "DD-r²SCAN": 3.12, "HISS": 3.14}, {"member": "v_N in wurtzite GaN", "note": "It's outside the gap in r²SCAN.", "HSE06": 3.1, "DD-r²SCAN": 3.3, "HISS": 3.62, "r²SCAN": 2.43}, {"member": "v_S in zinc-blende ZnS", "note": "+1 is never the stable charge. Its own record has further notes.", "HSE06": 1.22, "DD-r²SCAN": 1.53, "HISS": 1.7, "r²SCAN": 0.77}, {"member": "v_O in rutile TiO₂", "note": "Its own record has further notes.", "HSE06": 3.18, "DD-r²SCAN": 3.19, "HISS": 3.44}, {"member": "v_O in fluorite CeO₂", "note": "Its own record has further notes.", "HSE06": 2.99, "DD-r²SCAN": 3.04, "HISS": 3.06, "r²SCAN": 2.21}, {"member": "v_O in rutile GeO₂", "note": "+1 is never the stable charge.", "HSE06": 2.53, "DD-r²SCAN": 3.25, "HISS": 3.31}, {"member": "v_O in hexagonal La₂O₃", "note": "It lies on site 1 of O's 2 kinds (6 La at a mean 2.73 Å in the crystal).", "HSE06": 4.13, "DD-r²SCAN": 4.65, "HISS": 4.69, "r²SCAN": 3.49}, {"member": "v_O in rhombohedral LaAlO₃", "HSE06": 3.92, "DD-r²SCAN": 4.48, "HISS": 4.59, "r²SCAN": 3.18}, {"member": "v_N in bulk hexagonal BN", "note": "Its own record has further notes.", "HSE06": 3.36, "DD-r²SCAN": 3.96, "HISS": 3.89, "r²SCAN": 2.74}, {"member": "v_N in wurtzite AlN", "note": "Its own record has further notes.", "HSE06": 4.24, "DD-r²SCAN": 4.74, "HISS": 4.83, "r²SCAN": 3.61}, {"member": "v_O in Hf₀.₅Zr₀.₅O₂ in hafnia's polar orthorhombic form, with Hf and Zr in alternate (001) planes", "note": "Its own record has further notes.", "HSE06": 3.83, "DD-r²SCAN": 4.26, "HISS": 4.49, "r²SCAN": 3.07}, {"member": "v_O in bixbyite Y₂O₃", "HSE06": 4.18, "DD-r²SCAN": 4.95, "HISS": 4.82, "r²SCAN": 3.47}, {"member": "v_O in bixbyite Sc₂O₃", "HSE06": 4.22, "DD-r²SCAN": 4.81, "HISS": 4.87, "r²SCAN": 3.48}, {"member": "v_N in β-Si₃N₄", "note": "It lies on site 1 of N's 2 kinds (3 Si at a mean 1.73 Å in the crystal). Its own record has further notes.", "HSE06": 2.85, "DD-r²SCAN": 3.37, "HISS": 3.37, "r²SCAN": 2.22}, {"member": "v_N in cubic BN", "note": "Its own record has further notes.", "HSE06": 4.66, "DD-r²SCAN": 5.06, "HISS": 5.24, "r²SCAN": 3.98}, {"member": "v_O in polar orthorhombic HfO₂", "note": "It lies on site 2 of O's 2 kinds (4 Hf at a mean 2.18 Å in the crystal). Its own record has further notes.", "HSE06": 3.85, "DD-r²SCAN": 4.33, "HISS": 4.52, "r²SCAN": 3.1}, {"member": "v_O in zircon, ZrSiO₄", "note": "+1 is never the stable charge.", "HSE06": 3.04, "DD-r²SCAN": 3.84, "HISS": 3.78, "r²SCAN": 2.24}, {"member": "v_O in rock-salt MgO", "HSE06": 3.77, "DD-r²SCAN": 5.02, "HISS": 4.51, "r²SCAN": 3.09}, {"member": "v_N in orthorhombic Si₂N₂O", "note": "Its own record has further notes. The search for starts, in HSE06 or r²SCAN, met a state well under its own lowest v_N(0), at this charge or another, in which the host had rearranged further or another defect had formed. That state wasn't taken as a start.", "HSE06": 2.99, "DD-r²SCAN": 3.82, "HISS": 3.51, "r²SCAN": 2.33}, {"member": "v_O in orthorhombic Si₂N₂O", "note": "+1 is never the stable charge.", "DD-r²SCAN": 1.99, "HISS": 1.54, "r²SCAN": 0.44}, {"member": "v_O in hafnon, HfSiO₄", "note": "+1 is never the stable charge.", "HSE06": 3.05, "DD-r²SCAN": 3.94, "HISS": 3.8, "r²SCAN": 2.27}, {"member": "v_O in α-Al₂O₃", "HSE06": 4.06, "DD-r²SCAN": 5.29, "HISS": 4.83, "r²SCAN": 3.32}, {"member": "v_F in fluorite CaF₂", "HSE06": 7.66, "DD-r²SCAN": 9.92, "HISS": 8.58, "r²SCAN": 6.47}, {"member": "v_O in wurtzite BeO", "HSE06": 4.09, "DD-r²SCAN": 5.45, "HISS": 4.85, "r²SCAN": 3.34}]}, {"quantity": "the mean of the two charges' relaxation energies, in eV", "methods_and_checks": ["DFT, in supercells of 120 to 224 sites, with the screened hybrid HSE06, r²SCAN with 1/ε∞ of exact exchange (DD-r²SCAN), the middle-range hybrid HISS and plain r²SCAN. Each has its own band edges and its own curves, along the line between the two charges' minima. A small v is a vacancy. These missed their lab check: 20 in HSE06, mostly in GaN, were too large by 0.17 eV on average (53% of their mean), as an offset and not a factor, though changes within a host were good to 28%."], "members": [{"member": "v_O in litharge-type SnO", "note": "+1 is never the stable charge. HSE06's and r²SCAN's rest on an extended curve."}, {"member": "v_Sb in zinc-blende GaSb", "note": "0 is never the stable charge. Its own record has further notes.", "r²SCAN": 0.31}, {"member": "v_As in zinc-blende GaAs", "note": "0 is never the stable charge."}, {"member": "v_P in zinc-blende InP", "note": "0 is never the stable charge.", "DD-r²SCAN": 0.41}, {"member": "v_Te in zinc-blende CdTe", "note": "+1 is never the stable charge. Its own record has further notes. r²SCAN's rests on an extended curve.", "HSE06": 0.89, "DD-r²SCAN": 0.95}, {"member": "v_As in zinc-blende BAs", "note": "Its own record has further notes. ", "HSE06": 0.07, "DD-r²SCAN": 0.06, "HISS": 0.08, "r²SCAN": 0.06}, {"member": "v_As in zinc-blende AlAs", "note": "0 is never the stable charge. Its own record has further notes.", "r²SCAN": 0.51}, {"member": "v_Te in zinc-blende ZnTe", "note": "+1 is never the stable charge. Its own record has further notes. HSE06's, DD-r²SCAN's, HISS's and r²SCAN's rest on an extended curve.", "HSE06": 1.03, "DD-r²SCAN": 1.09}, {"member": "v_P in zinc-blende GaP", "note": "0 is never the stable charge."}, {"member": "v_Se in zinc-blende ZnSe", "note": "+1 is never the stable charge. Its own record has further notes. HSE06's, DD-r²SCAN's and r²SCAN's rest on an extended curve.", "HSE06": 1.24, "HISS": 1.34, "r²SCAN": 1.22}, {"member": "v_O in wurtzite ZnO", "note": "+1 is never the stable charge. r²SCAN's rests on an extended curve.", "HSE06": 1.09, "DD-r²SCAN": 1.17, "HISS": 1.27, "r²SCAN": 0.92}, {"member": "v_O in rutile SnO₂", "note": "HSE06's and r²SCAN's rest on an extended curve.", "HSE06": 0.82}, {"member": "v_O in crystalline InGaZnO₄, with Ga and Zn ordered in rows", "note": "It lies on site 4 of O's 4 kinds (3 In and 1 Zn at a mean 2.12 Å in the crystal). +1 is never the stable charge. Its own record has further notes.", "HSE06": 1.03, "DD-r²SCAN": 1.09, "r²SCAN": 0.92}, {"member": "v_N in wurtzite GaN", "note": "HSE06's, DD-r²SCAN's, HISS's and r²SCAN's rest on an extended curve.", "DD-r²SCAN": 0.77}, {"member": "v_S in zinc-blende ZnS", "note": "+1 is never the stable charge. Its own record has further notes. r²SCAN's rests on an extended curve.", "DD-r²SCAN": 1.34, "r²SCAN": 1.24}, {"member": "v_O in rutile TiO₂", "note": "Its own record has further notes. HSE06's, DD-r²SCAN's and HISS's rest on an extended curve.", "HSE06": 0.89}, {"member": "v_O in fluorite CeO₂", "note": "Its own record has further notes. HSE06's and DD-r²SCAN's rest on an extended curve.", "DD-r²SCAN": 0.52}, {"member": "v_O in rutile GeO₂", "note": "+1 is never the stable charge.", "DD-r²SCAN": 1.38, "r²SCAN": 1.16}, {"member": "v_O in hexagonal La₂O₃", "note": "It lies on site 1 of O's 2 kinds (6 La at a mean 2.73 Å in the crystal).", "r²SCAN": 0.59}, {"member": "v_O in rhombohedral LaAlO₃", "HSE06": 1.05, "DD-r²SCAN": 1.06}, {"member": "v_N in bulk hexagonal BN", "note": "Its own record has further notes.", "HSE06": 0.72, "HISS": 0.91, "r²SCAN": 0.72}, {"member": "v_N in wurtzite AlN", "note": "Its own record has further notes.", "HISS": 1.02}, {"member": "v_O in Hf₀.₅Zr₀.₅O₂ in hafnia's polar orthorhombic form, with Hf and Zr in alternate (001) planes", "note": "Its own record has further notes.", "HSE06": 0.97, "HISS": 1.04, "r²SCAN": 0.89}, {"member": "v_O in bixbyite Y₂O₃", "HSE06": 0.77, "r²SCAN": 0.72}, {"member": "v_O in bixbyite Sc₂O₃", "HSE06": 0.87, "DD-r²SCAN": 0.89}, {"member": "v_N in β-Si₃N₄", "note": "It lies on site 1 of N's 2 kinds (3 Si at a mean 1.73 Å in the crystal). Its own record has further notes.", "DD-r²SCAN": 1.12, "HISS": 1.17, "r²SCAN": 1.04}, {"member": "v_N in cubic BN", "note": "Its own record has further notes.", "HSE06": 0.89, "DD-r²SCAN": 0.91}, {"member": "v_O in polar orthorhombic HfO₂", "note": "It lies on site 2 of O's 2 kinds (4 Hf at a mean 2.18 Å in the crystal). Its own record has further notes.", "HSE06": 1.03, "DD-r²SCAN": 1.05}, {"member": "v_O in zircon, ZrSiO₄", "note": "+1 is never the stable charge.", "HSE06": 1.38}, {"member": "v_O in rock-salt MgO", "HSE06": 1.21, "DD-r²SCAN": 1.27, "r²SCAN": 1.17}, {"member": "v_N in orthorhombic Si₂N₂O", "note": "Its own record has further notes.", "HSE06": 1.41, "DD-r²SCAN": 1.45}, {"member": "v_O in orthorhombic Si₂N₂O", "note": "+1 is never the stable charge. r²SCAN's rests on an extended curve.", "HSE06": 1.55, "DD-r²SCAN": 1.77, "HISS": 1.8, "r²SCAN": 1.4}, {"member": "v_O in hafnon, HfSiO₄", "note": "+1 is never the stable charge.", "DD-r²SCAN": 1.51, "HISS": 1.55, "r²SCAN": 1.38}, {"member": "v_O in α-Al₂O₃", "HSE06": 1.66, "DD-r²SCAN": 1.71, "r²SCAN": 1.61}, {"member": "v_F in fluorite CaF₂", "note": "HSE06's and r²SCAN's rest on an extended curve.", "HISS": 2.01, "r²SCAN": 1.86}, {"member": "v_O in wurtzite BeO", "HSE06": 1.86, "r²SCAN": 1.81}]}, {"quantity": "the classical barrier to capturing an electron, in eV, where the level is in the gap and the curves give one under 2.5", "methods_and_checks": ["DFT, in supercells of 120 to 224 sites, with the screened hybrid HSE06, r²SCAN with 1/ε∞ of exact exchange (DD-r²SCAN), the middle-range hybrid HISS and plain r²SCAN. Each has its own band edges and its own curves, along the line between the two charges' minima. A small v is a vacancy. These missed their lab check: half of 16 in HSE06 were 0.12 to 2.3 eV where the measured activation energy is under 0.09, so a high one doesn't show that the real capture is slow."], "members": [{"member": "v_O in litharge-type SnO", "note": "+1 is never the stable charge. DD-r²SCAN's and HISS's rest on an extended curve.", "HSE06": 0.0, "DD-r²SCAN": 0.03, "HISS": 0.01, "r²SCAN": 0.0}, {"member": "v_Sb in zinc-blende GaSb", "note": "0 is never the stable charge. Its own record has further notes. DD-r²SCAN's and HISS's rest on an extended curve.", "HSE06": 0.02, "DD-r²SCAN": 0.01, "HISS": 0.0, "r²SCAN": 0.03}, {"member": "v_As in zinc-blende GaAs", "note": "0 is never the stable charge. HISS's and r²SCAN's rest on an extended curve.", "HSE06": 0.0, "DD-r²SCAN": 0.0, "HISS": 0.01, "r²SCAN": 0.01}, {"member": "v_P in zinc-blende InP", "note": "0 is never the stable charge.", "HSE06": 0.05, "DD-r²SCAN": 0.02, "HISS": 0.02}, {"member": "v_Te in zinc-blende CdTe", "note": "+1 is never the stable charge. Its own record has further notes.", "HSE06": 0.05, "DD-r²SCAN": 0.03, "HISS": 0.05, "r²SCAN": 0.05}, {"member": "v_As in zinc-blende BAs", "note": "Its own record has further notes. HSE06's is over 2.5."}, {"member": "v_As in zinc-blende AlAs", "note": "0 is never the stable charge. Its own record has further notes. HSE06's, DD-r²SCAN's, HISS's and r²SCAN's rest on an extended curve.", "HSE06": 0.02, "DD-r²SCAN": 0.06, "HISS": 0.01, "r²SCAN": 0.02}, {"member": "v_Te in zinc-blende ZnTe", "note": "+1 is never the stable charge. Its own record has further notes.", "r²SCAN": 0.07}, {"member": "v_P in zinc-blende GaP", "note": "0 is never the stable charge. HSE06's is 0.3 to 0.5, by where the extension begins."}, {"member": "v_Se in zinc-blende ZnSe", "note": "+1 is never the stable charge. Its own record has further notes. r²SCAN's rests on an extended curve.", "HSE06": 0.02, "DD-r²SCAN": 0.05, "HISS": 0.03, "r²SCAN": 0.0}, {"member": "v_O in wurtzite ZnO", "note": "+1 is never the stable charge. HSE06's, DD-r²SCAN's and HISS's rest on an extended curve.", "HSE06": 0.0, "DD-r²SCAN": 0.02, "HISS": 0.01, "r²SCAN": 0.01}, {"member": "v_O in rutile SnO₂", "note": "HSE06's and DD-r²SCAN's rest on an extended curve.", "HSE06": 0.04, "DD-r²SCAN": 0.0, "HISS": 0.0, "r²SCAN": 0.07}, {"member": "v_O in crystalline InGaZnO₄, with Ga and Zn ordered in rows", "note": "It lies on site 4 of O's 4 kinds (3 In and 1 Zn at a mean 2.12 Å in the crystal). +1 is never the stable charge. Its own record has further notes. DD-r²SCAN's rests on an extended curve.", "HSE06": 0.04, "DD-r²SCAN": 0.0, "HISS": 0.01}, {"member": "v_N in wurtzite GaN", "note": "HSE06's, DD-r²SCAN's and HISS's rest on an extended curve.", "DD-r²SCAN": 0.04, "HISS": 0.05}, {"member": "v_S in zinc-blende ZnS", "note": "+1 is never the stable charge. Its own record has further notes."}, {"member": "v_O in rutile TiO₂", "note": "Its own record has further notes. HSE06's, DD-r²SCAN's and HISS's rest on an extended curve.", "DD-r²SCAN": 0.07, "HISS": 0.03}, {"member": "v_O in fluorite CeO₂", "note": "Its own record has further notes. HSE06's, DD-r²SCAN's and HISS's rest on an extended curve.", "HSE06": 0.0, "DD-r²SCAN": 0.0, "HISS": 0.02, "r²SCAN": 0.04}, {"member": "v_O in rutile GeO₂", "note": "+1 is never the stable charge. HSE06's and DD-r²SCAN's rest on an extended curve.", "HSE06": 0.0, "DD-r²SCAN": 0.06, "HISS": 0.03, "r²SCAN": 0.0}, {"member": "v_O in hexagonal La₂O₃", "note": "It lies on site 1 of O's 2 kinds (6 La at a mean 2.73 Å in the crystal).", "HSE06": 0.09, "r²SCAN": 0.01}, {"member": "v_O in rhombohedral LaAlO₃", "HSE06": 0.08, "HISS": 0.07, "r²SCAN": 0.03}, {"member": "v_N in bulk hexagonal BN", "note": "Its own record has further notes. HSE06's is not found, as the level stops moving."}, {"member": "v_N in wurtzite AlN", "note": "Its own record has further notes. HSE06's, DD-r²SCAN's, HISS's and r²SCAN's rest on an extended curve.", "HSE06": 0.05, "r²SCAN": 0.05}, {"member": "v_O in Hf₀.₅Zr₀.₅O₂ in hafnia's polar orthorhombic form, with Hf and Zr in alternate (001) planes", "note": "Its own record has further notes.", "r²SCAN": 0.09}, {"member": "v_O in bixbyite Y₂O₃", "HISS": 0.22}, {"member": "v_O in bixbyite Sc₂O₃", "r²SCAN": 0.02}, {"member": "v_N in β-Si₃N₄", "note": "It lies on site 1 of N's 2 kinds (3 Si at a mean 1.73 Å in the crystal). Its own record has further notes. HSE06's, HISS's and r²SCAN's rest on an extended curve."}, {"member": "v_N in cubic BN", "note": "Its own record has further notes. HSE06's and r²SCAN's rest on an extended curve.", "HSE06": 0.05, "r²SCAN": 0.03}, {"member": "v_O in polar orthorhombic HfO₂", "note": "It lies on site 2 of O's 2 kinds (4 Hf at a mean 2.18 Å in the crystal). Its own record has further notes."}, {"member": "v_O in zircon, ZrSiO₄", "note": "+1 is never the stable charge."}, {"member": "v_O in rock-salt MgO"}, {"member": "v_N in orthorhombic Si₂N₂O", "note": "Its own record has further notes. HSE06's, DD-r²SCAN's, HISS's and r²SCAN's rest on an extended curve."}, {"member": "v_O in orthorhombic Si₂N₂O", "note": "+1 is never the stable charge. HSE06's and DD-r²SCAN's rest on an extended curve."}, {"member": "v_O in hafnon, HfSiO₄", "note": "+1 is never the stable charge."}, {"member": "v_O in α-Al₂O₃"}, {"member": "v_F in fluorite CaF₂", "note": "HSE06's, DD-r²SCAN's and r²SCAN's rest on an extended curve.", "HSE06": 0.0, "DD-r²SCAN": 0.08, "HISS": 0.0, "r²SCAN": 0.01}, {"member": "v_O in wurtzite BeO"}]}, {"quantity": "the classical barrier to capturing a hole, in eV, where the level is in the gap and the curves give one under 2.5", "methods_and_checks": ["DFT, in supercells of 120 to 224 sites, with the screened hybrid HSE06, r²SCAN with 1/ε∞ of exact exchange (DD-r²SCAN), the middle-range hybrid HISS and plain r²SCAN. Each has its own band edges and its own curves, along the line between the two charges' minima. A small v is a vacancy. These missed their lab check: half of 16 in HSE06 were 0.12 to 2.3 eV where the measured activation energy is under 0.09, so a high one doesn't show that the real capture is slow."], "members": [{"member": "v_O in litharge-type SnO", "note": "+1 is never the stable charge. r²SCAN's rests on an extended curve.", "HSE06": 0.04, "DD-r²SCAN": 0.01, "HISS": 0.02}, {"member": "v_Sb in zinc-blende GaSb", "note": "0 is never the stable charge. Its own record has further notes.", "HSE06": 0.01, "DD-r²SCAN": 0.0, "HISS": 0.08, "r²SCAN": 0.01}, {"member": "v_As in zinc-blende GaAs", "note": "0 is never the stable charge. HISS's rests on an extended curve."}, {"member": "v_P in zinc-blende InP", "note": "0 is never the stable charge. HSE06's and DD-r²SCAN's rest on an extended curve."}, {"member": "v_Te in zinc-blende CdTe", "note": "+1 is never the stable charge. Its own record has further notes. DD-r²SCAN's, HISS's and r²SCAN's rest on an extended curve.", "HSE06": 0.0, "DD-r²SCAN": 0.01, "HISS": 0.01, "r²SCAN": 0.07}, {"member": "v_As in zinc-blende BAs", "note": "Its own record has further notes. "}, {"member": "v_As in zinc-blende AlAs", "note": "0 is never the stable charge. Its own record has further notes. HSE06's, HISS's and r²SCAN's rest on an extended curve."}, {"member": "v_Te in zinc-blende ZnTe", "note": "+1 is never the stable charge. Its own record has further notes. HSE06's, DD-r²SCAN's, HISS's and r²SCAN's rest on an extended curve.", "HSE06": 0.04, "DD-r²SCAN": 0.01, "HISS": 0.01}, {"member": "v_P in zinc-blende GaP", "note": "0 is never the stable charge. HSE06's and DD-r²SCAN's rest on an extended curve."}, {"member": "v_Se in zinc-blende ZnSe", "note": "+1 is never the stable charge. Its own record has further notes. HSE06's, DD-r²SCAN's and r²SCAN's rest on an extended curve.", "HSE06": 0.03, "DD-r²SCAN": 0.01, "HISS": 0.0}, {"member": "v_O in wurtzite ZnO", "note": "+1 is never the stable charge. r²SCAN's rests on an extended curve.", "HSE06": 0.03, "r²SCAN": 0.07}, {"member": "v_O in rutile SnO₂"}, {"member": "v_O in crystalline InGaZnO₄, with Ga and Zn ordered in rows", "note": "It lies on site 4 of O's 4 kinds (3 In and 1 Zn at a mean 2.12 Å in the crystal). +1 is never the stable charge. Its own record has further notes. r²SCAN's rests on an extended curve.", "r²SCAN": 0.05}, {"member": "v_N in wurtzite GaN"}, {"member": "v_S in zinc-blende ZnS", "note": "+1 is never the stable charge. Its own record has further notes. DD-r²SCAN's and HISS's rest on an extended curve.", "HSE06": 0.0, "DD-r²SCAN": 0.01, "HISS": 0.02, "r²SCAN": 0.06}, {"member": "v_O in rutile TiO₂", "note": "Its own record has further notes. HSE06's, DD-r²SCAN's and HISS's rest on an extended curve."}, {"member": "v_O in fluorite CeO₂", "note": "Its own record has further notes. HSE06's and HISS's rest on an extended curve."}, {"member": "v_O in rutile GeO₂", "note": "+1 is never the stable charge. r²SCAN's rests on an extended curve.", "r²SCAN": 0.02}, {"member": "v_O in hexagonal La₂O₃", "note": "It lies on site 1 of O's 2 kinds (6 La at a mean 2.73 Å in the crystal). HSE06's is over 2.5."}, {"member": "v_O in rhombohedral LaAlO₃"}, {"member": "v_N in bulk hexagonal BN", "note": "Its own record has further notes."}, {"member": "v_N in wurtzite AlN", "note": "Its own record has further notes. HSE06's is over 2.5."}, {"member": "v_O in Hf₀.₅Zr₀.₅O₂ in hafnia's polar orthorhombic form, with Hf and Zr in alternate (001) planes", "note": "Its own record has further notes."}, {"member": "v_O in bixbyite Y₂O₃", "note": "HSE06's is over 2.5."}, {"member": "v_O in bixbyite Sc₂O₃", "note": "HSE06's is over 2.5."}, {"member": "v_N in β-Si₃N₄", "note": "It lies on site 1 of N's 2 kinds (3 Si at a mean 1.73 Å in the crystal). Its own record has further notes."}, {"member": "v_N in cubic BN", "note": "Its own record has further notes. r²SCAN's rests on an extended curve."}, {"member": "v_O in polar orthorhombic HfO₂", "note": "It lies on site 2 of O's 2 kinds (4 Hf at a mean 2.18 Å in the crystal). Its own record has further notes."}, {"member": "v_O in zircon, ZrSiO₄", "note": "+1 is never the stable charge."}, {"member": "v_O in rock-salt MgO"}, {"member": "v_N in orthorhombic Si₂N₂O", "note": "Its own record has further notes."}, {"member": "v_O in orthorhombic Si₂N₂O", "note": "+1 is never the stable charge. DD-r²SCAN's and r²SCAN's rest on an extended curve.", "HSE06": 0.03, "DD-r²SCAN": 0.05, "HISS": 0.0}, {"member": "v_O in hafnon, HfSiO₄", "note": "+1 is never the stable charge."}, {"member": "v_O in α-Al₂O₃"}, {"member": "v_F in fluorite CaF₂", "note": "HSE06's is over 2.5."}, {"member": "v_O in wurtzite BeO"}]}]}